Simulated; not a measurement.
{"formula": "CaMn3O6", "space_group": "P2_1/c", "property": "relaxed structure and formation energy", "method": {"name": "r²SCAN+U (U = 1.7 eV on Mn)", "program": "dft", "known_error": "On oxides and halides with a U in our tests, it missed measured formation enthalpies by 0.03 eV per atom and volumes by 1% on average. Its competing phases and elements may have used any of our builds. Put on one zero, their energies agreed within 0.13 meV per atom in nine of ten, but about one magnetic run in fifty ended in another state."}, "notes": ["A learned potential took the relaxation's first steps, and DFT finished it. No distortion of lower symmetry was looked for, except any that an order of spins or orbitals brings, so the crystal may be unstable against one.", "The hull is built from a list of measured and predicted phases of these elements, in the same method. Most of those were relaxed by a learned potential and then loosely by DFT, which in a few left the potential's cell as it was.", "The energies of the metals with a U, and of O₂, F₂ and Cl₂, each have a shift that is fitted to measured formation enthalpies.", "A label such as Ca1 counts that element's sites, in the structure's order.", "The formation energy is relative to fcc Ca, Mn's fitted energy and O₂'s fitted energy.", "In our tests on oxides, the gap in r²SCAN with a U missed measured ones by 0.5 eV on average, and was about as often too wide as too narrow.", "r²SCAN+U can choose the wrong magnetic order, or give one to a crystal that really has none."], "caution": "Some of these results are doubtful; see the notes after them.", "values": {"formation_energy_eV_per_atom": -2.298, "energy_above_hull_meV_per_atom": 5, "band_gap_eV": 0.94, "density_g_per_cm3": 4.58, "volume_Å3_per_atom": 10.9, "magnetic_order": "antiferromagnetic", "kind_of_order_is_decided_in_this_method": true, "net_moment_μB_per_formula_unit": 0.0, "dimensions_of_bonding": 3, "is_polar": false, "nearest_neighbours_Å": {"Mn–O": 1.83, "Ca–O": 2.24}, "neighbours": {"Ca1 and Ca2": "8 O at 2.24 to 2.58 Å", "Mn1 and Mn4": "6 O at 1.83 to 2.01 Å [MnO₆ octahedron, angles 80 to 98°]", "Mn2 and Mn6": "6 O at 1.89 to 2.31 Å [MnO₆ octahedron, uneven bonds, angles 76 to 107°]", "Mn3": "6 O (5 at 1.89 to 2.14 and 1 at 2.42 Å) [MnO₆ octahedron, uneven bonds, angles 80 to 113°]", "Mn5": "6 O (4 at 1.91 to 1.95 and 2 at 2.29 to 2.37 Å) [MnO₆ octahedron, uneven bonds, angles 79 to 100°]", "O1, O3 and O10": "3 Mn (2 at 1.83 to 1.95 and 1 at 2.24 to 2.31 Å, the nearest two 95 to 99° apart) and 1 Ca at 2.24 to 2.49 Å", "O2, O5 and O11": "3 Mn at 1.92 to 2.01 Å and 1 Ca at 2.35 to 2.44 Å", "O4 and O6": "3 Mn at 1.92 to 2.13 Å and 2 Ca at 2.54 to 2.58 Å", "O7 and O9": "3 Mn (2 at 1.87 to 1.97 and 1 at 2.37 to 2.42 Å, the nearest two 93 to 98° apart) and 2 Ca at 2.47 to 2.55 Å", "O8 and O12": "3 Mn (2 at 1.87 to 1.91 and 1 at 2.14 to 2.23 Å, the nearest two 96 to 98° apart) and 1 Ca at 2.25 to 2.34 Å"}, "shortest_distances_of_other_pairs_Å": {"Mn–Mn": 2.79, "Ca–Mn": 3.0, "Ca–Ca": 3.33}, "lowest_mixture_of_other_formulas": [{"formula": "CaMn7O12", "space_group": "Im-3", "share_of_atoms": 0.5, "formation_energy_eV_per_atom": -2.162, "structure_is_from": "the Materials Project"}, {"formula": "Ca2Mn3O8", "space_group": "C2/m", "share_of_atoms": 0.325, "formation_energy_eV_per_atom": -2.432, "structure_is_from": "the Materials Project"}, {"formula": "CaMn2O4", "space_group": "Pbcm", "share_of_atoms": 0.175, "formation_energy_eV_per_atom": -2.469}], "energy_above_that_mixture_meV_per_atom": 5}, "measured": ["Measured at an unlisted temperature: a = 8.490 Å, b = 11.324 Å, c = 10.696 Å and β = 122.38° (Hadermann et al., Chemistry of Materials, 2006; COD 4001598). The relaxed volume is 0.4% larger. In the measured cell, the relaxed fractional coordinates put every atom within 0.17 Å of its measured place.", "Measured: volume 10.85 Å³/atom (diffraction)."], "structure": {"cell": {"a": 8.514, "b": 11.345, "c": 10.715, "beta": 122.59}, "sites": [["Ca", "4e", 0.0531, 0.1665, 0.2457], ["Ca", "4e", 0.4433, 0.1654, 0.2439], ["Mn", "4e", 0.0306, 0.0941, 0.9197], ["Mn", "4e", 0.0416, 0.6164, 0.9413], ["Mn", "4e", 0.294, 0.1057, 0.568], ["Mn", "4e", 0.3082, 0.5954, 0.5846], ["Mn", "4e", 0.3685, 0.6175, 0.9263], ["Mn", "4e", 0.3602, 0.0966, 0.9089], ["O", "4e", 0.0381, 0.0807, 0.4274], ["O", "4e", 0.1024, 0.645, 0.7873], ["O", "4e", 0.0994, 0.692, 0.5266], ["O", "4e", 0.1609, 0.0251, 0.1171], ["O", "4e", 0.1733, 0.5216, 0.3907], ["O", "4e", 0.2101, 0.1686, 0.6912], ["O", "4e", 0.2276, 0.196, 0.9682], ["O", "4e", 0.2992, 0.5827, 0.0645], ["O", "4e", 0.3701, 0.0913, 0.4249], ["O", "4e", 0.4316, 0.7012, 0.538], ["O", "4e", 0.4461, 0.649, 0.7903], ["O", "4e", 0.4991, 0.5101, 0.3695]], "relaxed_in": "r²SCAN+U (U = 1.7 eV on Mn)", "before_relaxation": {"source": "a measured one from the Crystallography Open Database", "space_group": "P2_1/c", "cell": {"a": 8.49, "b": 11.324, "c": 10.696, "beta": 122.38}, "sites": [["Ca", "4e", 0.0459, 0.1675, 0.2381], ["Ca", "4e", 0.4415, 0.166, 0.2482], ["Mn", "4e", 0.0332, 0.0922, 0.9211], ["Mn", "4e", 0.0401, 0.6103, 0.941], ["Mn", "4e", 0.2919, 0.1036, 0.5733], ["Mn", "4e", 0.3052, 0.5943, 0.586], ["Mn", "4e", 0.3548, 0.6228, 0.9311], ["Mn", "4e", 0.3654, 0.0904, 0.9082], ["O", "4e", 0.0444, 0.0864, 0.4319], ["O", "4e", 0.1027, 0.6433, 0.7932], ["O", "4e", 0.1029, 0.6888, 0.5222], ["O", "4e", 0.1667, 0.0238, 0.1166], ["O", "4e", 0.1819, 0.5194, 0.3875], ["O", "4e", 0.2075, 0.1655, 0.6971], ["O", "4e", 0.2278, 0.1996, 0.9593], ["O", "4e", 0.2984, 0.5807, 0.0719], ["O", "4e", 0.3713, 0.0879, 0.4268], ["O", "4e", 0.4382, 0.7016, 0.5358], ["O", "4e", 0.4441, 0.6481, 0.7865], ["O", "4e", 0.496, 0.5145, 0.366]]}}, "notes_on_the_results": {"notes": ["Through its 8 O, each Ca shares faces with 1 Ca and 2 Mn, edges with 5 Mn, and corners with 1 Ca and 8 Mn. Through its 6 O, each Mn shares faces with 0 to 2 Ca, edges with 0 to 4 Ca and 4 Mn, and corners with 1 to 5 Ca and 4 Mn (Mn–O–Mn 112 to 136°).", "Another structure of this formula, one from the Materials Project in space group Cm, lies 162 meV per atom above the crystal.", "Not all of this formula's structures in our list were calculated, and another may lie nearer to the crystal in energy than the one that is 162 meV per atom higher.", "The relaxed crystal is itself among the listed phases, one from the Materials Project, and the Materials Project or the COD lists a sample in its space group.", "Occupations of the d shells' natural orbitals, out of 1 for each spin, with U = 1.7 eV on Mn: Mn1, majority 0.99 × 3, 0.51, 0.49 and minority 0.33, 0.30, 0.13, 0.12, 0.11; Mn2, majority 0.99 × 3, 0.97, 0.45 and minority 0.26, 0.14, 0.10, 0.08, 0.07; Mn3, majority 0.99 × 3, 0.97, 0.47 and minority 0.26, 0.14, 0.09, 0.08 × 2; Mn4, majority 0.99 × 3, 0.50, 0.49 and minority 0.33, 0.30, 0.14, 0.13 × 2. Other sites are left out.", "The electrons with a U may settle in several states, and this is the lowest that a search found in this cell.", "Whether the band gap is direct is left open, since the calculated cell, of 160 atoms, is nearly 6 copies of a smaller one, whose bands it folds together."]}, "run_times": {"relaxation_and_ground_state": ["The learned potential PET-OMat, first guess at the structure, which DFT may not use (80 atoms): 18 s on 4 vCPUs (Intel Xeon).", "r²SCAN+U single point, 95 runs (spin-polarised): from 32 s (80 atoms, 12 k-points) to 4.7 min (160 atoms, 24 k-points) on 16 vCPUs, summing to 2.3 h.", "r²SCAN+U search for the lowest filling of the orbitals, 2 runs (spin-polarised, light settings): 84 s (160 atoms, 2 k-points) and 86 s (80 atoms, 4 k-points) on 16 vCPUs (AMD EPYC).", "r²SCAN+U relaxation, 10 runs (spin-polarised): from 2.5 min to 6.5 min (both of those: 160 atoms, 12 k-points, 8 steps) on 16 vCPUs, summing to 41 min.", "r²SCAN+U single point with band energies, 2 runs (160 atoms, 24 k-points, spin-polarised): 5.7 min (bands at 20 k-points) and 12 min (bands at 59 k-points) on 16 vCPUs (AMD EPYC).", "Together these used 53 vCPU-hours."]}}